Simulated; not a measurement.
{"material": "amorphous Mg₀.₆Ga₀.₄O₁.₂ on monolayer WSe₂", "family": "amorphous insulators on monolayer channels", "design": {"channel": "WSe2", "host": "Mg", "guest": "Ga", "share": 0.4, "nitrogen": 0}, "what": "one periodic stack of amorphous Mg₀.₆Ga₀.₄O₁.₂ and monolayer WSe₂, with two interfaces", "formula": "Ga28Mg42W12H8O88Se24", "method": "A stack is periodic, with one perfect trigonal prismatic sheet of 12 formula units between the two faces of a film of the insulator. The film was melted and quenched alone by the learned potential PET-MAD, with every mass set to 25 u, and four hydrogens on each face, which extra anions balance (two H₂O in an oxide). Restraints kept it within 21 Å, the anions apart, and each hydrogen on an anion near its face. That potential, with D3's dispersion, laid the sheet on the film and set the stack's height. Then r²SCAN+rVV10 relaxed its atoms for up to about eight steps at Γ, and r²SCAN at one other k-point lined up the sheet and the film's middle by the potentials at their atoms. The insulator's edges are medians over 6 cells of the glass alone, which PET-MAD quenched and r²SCAN relaxed. They are from PBE0 with 1/ε∞ of exact exchange, in one snapshot of PET-MAD's zero-point and 300 K vibrations. The sheet is cut from the 2H crystal, as r²SCAN+rVV10 relaxes that. Its edges are the free sheet's in HSE06, each moved as spin–orbit coupling moves r²SCAN's. The code is our DFT code, but for the crystal, the spin–orbit shifts and the glass's ε∞, which are VASP's.", "check_against_measurements": {"summary": "This method failed its check, against 20 barriers for holes by photoemission on MoS₂ and WS₂ of one or more layers. A change of insulator was 1.31 eV off (root mean square), where 0.5 was allowed and predicting no change gives 1.28. The values were 1.0 eV off, and the worst, one each of TiO₂ and ZnO, 2.5 eV. Three changes of channel on silica were 0.95 eV off, against 0.57. Six conduction edges by internal photoemission were from 0.4 eV too low to 1.4 eV too high. These figures are from before hydrogen was tethered to the anions in the melt. The channel's gap, which the barrier for electrons subtracts, is unchecked, as are the density, the permittivity and the bonds.", "properties": {}}, "caveats": ["The barriers rest on the dipoles of the film's faces, which the potential and the assumed amount of hydrogen set, and the standard errors leave that out. The potential feels no long-range field, and nothing keeps a film unpolarised. So a stack's barriers are for the film's middle, between faces whose own can differ by 2 eV. An insulator that is grown on a sheet may meet it quite differently, and its screening of the sheet's gap isn't included.", "A stack has a gap if r²SCAN gives it over 0.3 eV at its one k-point. The others are averaged in, and the mean is unsound if they are the majority.", "By our own rule, a cell is partly crystallised if its cations' strongest Bragg peak is over half a perfect crystal's. Glassy ones have 0.15 to 0.4 of it, and some lie between.", "The hybrid's gaps of these glasses can miss those of real films by about 2 eV either way. Silica's is 9.9 eV against a measured 8.9 (Afanas'ev and Stesmans, 2000).", "The quick quench leaves defects in some films, such as molecules of water, or silicon with under four anions."], "this_stack": {"electron_barrier_ev": 0.688, "hole_barrier_ev": 2.865, "r2scan_gap_at_one_k_point_ev": 2.272}, "mean_of_all_stacks": {"electron_barrier_ev": 1.12, "hole_barrier_ev": 2.432, "percent_with_a_gap": 100.0}, "partly_crystallised": false, "strongest_bragg_peak_of_the_cations": 0.202, "closest_pair_across_without_hydrogen": {"atoms": "Se–O", "angstrom": 2.98}, "hydrogens_on_no_anion": 0, "oxygens_with_two_or_more_hydrogens": 0, "quench_ps": 15.0, "structure_from_learned_potential": {"lattice_angstrom": [[11.424, 0.0, 0.0], [-5.712, 9.894, 0.0], [0.0, 0.0, 26.186]], "sites_fractional": [["W", 0.1628, 0.6688, 0.0596], ["Se", 0.8287, 0.3342, 0.9966], ["Se", 0.8317, 0.3364, 0.1236], ["W", 0.3284, 0.0004, 0.0606], ["Se", 0.9955, 0.6677, 0.9965], ["Se", 0.9968, 0.6684, 0.1237], ["W", 0.1658, 0.1679, 0.06], ["Se", 0.8291, 0.834, 0.9965], ["Se", 0.8295, 0.8343, 0.1235], ["W", 0.3311, 0.5013, 0.0598], ["Se", 0.9979, 0.1679, 0.9975], ["Se", 0.997, 0.1671, 0.1217], ["W", 0.494, 0.833, 0.0606], ["Se", 0.1639, 0.5017, 0.9961], ["Se", 0.1641, 0.5014, 0.122], ["W", 0.4966, 0.3359, 0.0608], ["Se", 0.1631, 0.0003, 0.9965], ["Se", 0.1624, 0.001, 0.1243], ["W", 0.6626, 0.6676, 0.0601], ["Se", 0.3314, 0.3351, 0.9962], ["Se", 0.3296, 0.3349, 0.124], ["W", 0.8281, 0.9994, 0.06], ["Se", 0.4966, 0.6685, 0.9965], ["Se", 0.496, 0.6675, 0.1238], ["W", 0.6631, 0.1689, 0.0611], ["Se", 0.3298, 0.835, 0.9963], ["Se", 0.3278, 0.8341, 0.1237], ["W", 0.8297, 0.5019, 0.0602], ["Se", 0.4962, 0.1689, 0.9984], ["Se", 0.4957, 0.1679, 0.1243], ["W", 0.9963, 0.8345, 0.0602], ["Se", 0.6628, 0.5011, 0.9967], ["Se", 0.6637, 0.5022, 0.1241], ["W", 0.9965, 0.3357, 0.0595], ["Se", 0.6598, 0.0004, 0.998], ["Se", 0.6621, 0.0006, 0.1239], ["Mg", 0.302, 0.9739, 0.3041], ["Ga", 0.512, 0.2709, 0.7233], ["O", 0.5385, 0.8866, 0.4272], ["Mg", 0.588, 0.1698, 0.3069], ["Mg", 0.3586, 0.8764, 0.4366], ["O", 0.1655, 0.3285, 0.6819], ["O", 0.7262, 0.2611, 0.2509], ["Mg", 0.9997, 0.7267, 0.3114], ["O", 0.92, 0.7767, 0.4865], ["O", 0.9906, 0.6815, 0.8671], ["Mg", 0.1165, 0.356, 0.2906], ["Ga", 0.0444, 0.0397, 0.7041], ["O", 0.9928, 0.3961, 0.6279], ["O", 0.4713, 0.8758, 0.6127], ["O", 0.9542, 0.6032, 0.6838], ["Mg", 0.2793, 0.0254, 0.6303], ["Mg", 0.0136, 0.767, 0.636], ["Ga", 0.5228, 0.6051, 0.3399], ["Ga", 0.5431, 0.8427, 0.2592], ["O", 0.8931, 0.3041, 0.5298], ["Ga", 0.9696, 0.2437, 0.6667], ["O", 0.1434, 0.0174, 0.532], ["Ga", 0.8617, 0.0319, 0.8384], ["Mg", 0.9675, 0.9952, 0.5937], ["O", 0.3329, 0.852, 0.5122], ["O", 0.2331, 0.9624, 0.4402], ["Mg", 0.517, 0.7618, 0.5635], ["Mg", 0.1364, 0.8249, 0.5273], ["O", 0.8303, 0.6348, 0.7862], ["O", 0.242, 0.6274, 0.5841], ["O", 0.8748, 0.5236, 0.31], ["Ga", 0.2843, 0.7756, 0.6369], ["Mg", 0.4844, 0.6969, 0.4435], ["Ga", 0.0686, 0.5472, 0.7172], ["Mg", 0.8212, 0.1318, 0.2789], ["O", 0.5021, 0.7484, 0.3211], ["O", 0.6644, 0.2831, 0.6884], ["O", 0.4245, 0.1639, 0.2827], ["Ga", 0.2466, 0.6492, 0.5087], ["O", 0.2947, 0.9141, 0.688], ["O", 0.8886, 0.7905, 0.5933], ["O", 0.4329, 0.5429, 0.3999], ["O", 0.705, 0.6115, 0.6887], ["O", 0.958, 0.3573, 0.725], ["O", 0.7065, 0.8579, 0.2391], ["Mg", 0.388, 0.3955, 0.8148], ["O", 0.4857, 0.3946, 0.7527], ["O", 0.2713, 0.6695, 0.4338], ["O", 0.2534, 0.4498, 0.79], ["O", 0.4094, 0.6281, 0.5113], ["Ga", 0.1554, 0.1017, 0.8129], ["O", 0.6332, 0.683, 0.568], ["O", 0.1908, 0.7814, 0.3069], ["O", 0.0584, 0.622, 0.5122], ["Mg", 0.6967, 0.4949, 0.3412], ["Ga", 0.4798, 0.9836, 0.5532], ["Mg", 0.6226, 0.0032, 0.8754], ["Ga", 0.3206, 0.4406, 0.5283], ["Mg", 0.9018, 0.5662, 0.4606], ["Mg", 0.7103, 0.961, 0.4629], ["O", 0.2143, 0.2583, 0.2916], ["Mg", 0.4226, 0.9445, 0.7438], ["Mg", 0.2173, 0.4898, 0.6364], ["O", 0.5275, 0.4653, 0.3052], ["O", 0.4048, 0.2286, 0.6594], ["O", 0.403, 0.2809, 0.3834], ["Ga", 0.27, 0.2712, 0.6484], ["Mg", 0.9897, 0.3277, 0.4646], ["O", 0.4863, 0.1676, 0.456], ["O", 0.716, 0.703, 0.346], ["Mg", 0.8349, 0.4149, 0.6574], ["O", 0.416, 0.1021, 0.5707], ["Mg", 0.7125, 0.6109, 0.6154], ["O", 0.1303, 0.0841, 0.6379], ["Mg", 0.3023, 0.3565, 0.4178], ["O", 0.4298, 0.7781, 0.765], ["O", 0.1989, 0.1095, 0.7424], ["Ga", 0.916, 0.774, 0.8384], ["Mg", 0.7081, 0.1914, 0.7551], ["O", 0.5116, 0.143, 0.7657], ["O", 0.1588, 0.4346, 0.509], ["Ga", 0.009, 0.9766, 0.4874], ["O", 0.2298, 0.6297, 0.6835], ["Mg", 0.5401, 0.9157, 0.3567], ["Ga", 0.3703, 0.1086, 0.3978], ["O", 0.2034, 0.0371, 0.3462], ["Mg", 0.9168, 0.5304, 0.8175], ["O", 0.8734, 0.9832, 0.5254], ["Ga", 0.2924, 0.6235, 0.7955], ["O", 0.3126, 0.4025, 0.5974], ["Mg", 0.6765, 0.2128, 0.4357], ["Mg", 0.0839, 0.2968, 0.7616], ["Mg", 0.41, 0.1062, 0.8288], ["Mg", 0.9542, 0.1548, 0.3829], ["O", 0.6185, 0.0054, 0.7128], ["Ga", 0.1679, 0.5205, 0.3941], ["Mg", 0.9113, 0.4089, 0.2558], ["O", 0.2948, 0.9226, 0.802], ["Ga", 0.7884, 0.7187, 0.4134], ["Mg", 0.6557, 0.0278, 0.642], ["O", 0.032, 0.1591, 0.8206], ["Mg", 0.5602, 0.3768, 0.4506], ["Mg", 0.8202, 0.8553, 0.2981], ["Ga", 0.6187, 0.8837, 0.7586], ["O", 0.3163, 0.2077, 0.8426], ["Mg", 0.5629, 0.2472, 0.6203], ["O", 0.5529, 0.5573, 0.837], ["O", 0.8199, 0.1528, 0.4352], ["O", 0.7897, 0.3388, 0.81], ["Mg", 0.804, 0.1149, 0.5537], ["O", 0.1213, 0.3367, 0.4076], ["O", 0.0575, 0.916, 0.8074], ["O", 0.6669, 0.1662, 0.5876], ["O", 0.9743, 0.2629, 0.2342], ["O", 0.0036, 0.8569, 0.7011], ["O", 0.7146, 0.0299, 0.8058], ["O", 0.6215, 0.0123, 0.2925], ["O", 0.2104, 0.5341, 0.326], ["Ga", 0.3825, 0.2878, 0.3088], ["O", 0.3778, 0.761, 0.2321], ["O", 0.8159, 0.0988, 0.8957], ["Ga", 0.782, 0.7763, 0.5283], ["O", 0.9459, 0.1176, 0.7195], ["Mg", 0.625, 0.5791, 0.763], ["O", 0.5365, 0.1113, 0.88], ["O", 0.7258, 0.376, 0.4837], ["O", 0.9075, 0.0477, 0.3197], ["O", 0.6866, 0.2961, 0.3663], ["O", 0.9606, 0.7574, 0.3859], ["O", 0.7238, 0.5356, 0.4179], ["O", 0.8193, 0.8539, 0.8619], ["O", 0.4323, 0.0064, 0.3633], ["O", 0.8599, 0.0907, 0.6219], ["O", 0.1073, 0.6114, 0.7835], ["Ga", 0.2439, 0.6714, 0.2797], ["Mg", 0.1775, 0.9206, 0.747], ["Ga", 0.8656, 0.6859, 0.7197], ["Ga", 0.6251, 0.7344, 0.8475], ["Mg", 0.3356, 0.136, 0.508], ["O", 0.6235, 0.957, 0.5304], ["Ga", 0.8726, 0.4002, 0.3586], ["Ga", 0.0911, 0.9302, 0.3959], ["O", 0.9863, 0.8692, 0.2774], ["O", 0.6991, 0.7774, 0.4581], ["O", 0.5454, 0.8129, 0.8802], ["O", 0.1781, 0.8347, 0.601], ["Ga", 0.7517, 0.3311, 0.5471], ["Mg", 0.1781, 0.7643, 0.8417], ["O", 0.7285, 0.4351, 0.5969], ["O", 0.0152, 0.0322, 0.4223], ["O", 0.931, 0.3022, 0.3228], ["Mg", 0.0828, 0.061, 0.2957], ["O", 0.9818, 0.4734, 0.4152], ["O", 0.2863, 0.6818, 0.8619], ["O", 0.6797, 0.7723, 0.7743], ["Mg", 0.0457, 0.4721, 0.5595], ["O", 0.3714, 0.336, 0.4883], ["O", 0.0987, 0.5422, 0.2378], ["H", 0.7161, 0.8277, 0.2058], ["H", 0.6772, 0.2371, 0.2192], ["H", 0.1292, 0.5428, 0.2033], ["H", 0.9954, 0.2454, 0.2005], ["H", 0.384, 0.7335, 0.873], ["H", 0.8714, 0.1128, 0.9252], ["H", 0.5341, 0.1484, 0.9127], ["H", 0.7282, 0.2995, 0.8384]]}, "structure_after_r2scan": {"lattice_angstrom": [[11.424, 0.0, 0.0], [-5.712, 9.894, 0.0], [0.0, 0.0, 26.186]], "sites_fractional": [["W", 0.1763, 0.7027, 0.0596], ["Se", 0.8421, 0.3684, 0.9959], ["Se", 0.8445, 0.3708, 0.1237], ["W", 0.3422, 0.0347, 0.0599], ["Se", 0.0095, 0.7026, 0.9956], ["Se", 0.0093, 0.7034, 0.1232], ["W", 0.1788, 0.2028, 0.0592], ["Se", 0.8425, 0.8696, 0.9953], ["Se", 0.8438, 0.8696, 0.1231], ["W", 0.3432, 0.5351, 0.0597], ["Se", 0.0102, 0.2022, 0.9962], ["Se", 0.0109, 0.2018, 0.1217], ["W", 0.5075, 0.8679, 0.0606], ["Se", 0.1769, 0.5361, 0.9955], ["Se", 0.1771, 0.5355, 0.123], ["W", 0.5098, 0.3709, 0.0601], ["Se", 0.1769, 0.0354, 0.9953], ["Se", 0.1762, 0.0357, 0.1235], ["W", 0.6766, 0.7029, 0.0596], ["Se", 0.3443, 0.3701, 0.9953], ["Se", 0.3429, 0.3689, 0.1239], ["W", 0.8415, 0.0346, 0.0595], ["Se", 0.5091, 0.7025, 0.996], ["Se", 0.5092, 0.7013, 0.1237], ["W", 0.6765, 0.2027, 0.0607], ["Se", 0.3429, 0.8687, 0.9957], ["Se", 0.3412, 0.8689, 0.124], ["W", 0.843, 0.5362, 0.0596], ["Se", 0.51, 0.2037, 0.9974], ["Se", 0.5086, 0.2027, 0.1239], ["W", 0.0097, 0.8698, 0.0593], ["Se", 0.6765, 0.5366, 0.9957], ["Se", 0.6771, 0.5368, 0.1237], ["W", 0.01, 0.37, 0.0594], ["Se", 0.6728, 0.0343, 0.9973], ["Se", 0.6757, 0.0349, 0.1244], ["Mg", 0.304, 0.9696, 0.3042], ["Ga", 0.5091, 0.261, 0.7235], ["O", 0.5331, 0.8757, 0.4264], ["Mg", 0.5863, 0.1604, 0.3088], ["Mg", 0.3531, 0.8648, 0.4366], ["O", 0.1626, 0.3191, 0.6817], ["O", 0.73, 0.2541, 0.2531], ["Mg", 0.0002, 0.7152, 0.3102], ["O", 0.915, 0.7656, 0.4861], ["O", 0.9906, 0.6719, 0.8685], ["Mg", 0.1071, 0.3331, 0.3009], ["Ga", 0.0429, 0.0307, 0.7043], ["O", 0.9901, 0.3866, 0.6282], ["O", 0.4671, 0.8668, 0.6131], ["O", 0.952, 0.5943, 0.6845], ["Mg", 0.2765, 0.0157, 0.6312], ["Mg", 0.0098, 0.757, 0.6361], ["Ga", 0.5193, 0.5978, 0.3393], ["Ga", 0.5344, 0.83, 0.2587], ["O", 0.8905, 0.2953, 0.5296], ["Ga", 0.9667, 0.234, 0.6667], ["O", 0.1394, 0.008, 0.5309], ["Ga", 0.8619, 0.0186, 0.8392], ["Mg", 0.9652, 0.9859, 0.5931], ["O", 0.3291, 0.842, 0.5122], ["O", 0.2281, 0.9491, 0.4388], ["Mg", 0.5117, 0.7511, 0.5638], ["Mg", 0.1345, 0.8159, 0.5275], ["O", 0.8294, 0.6253, 0.7871], ["O", 0.2391, 0.6171, 0.5841], ["O", 0.87, 0.5125, 0.3129], ["Ga", 0.2807, 0.7658, 0.6373], ["Mg", 0.4793, 0.686, 0.4429], ["Ga", 0.0656, 0.5376, 0.7177], ["Mg", 0.8195, 0.1297, 0.2777], ["O", 0.4855, 0.7329, 0.32], ["O", 0.6623, 0.2754, 0.6884], ["O", 0.4265, 0.1587, 0.2816], ["Ga", 0.2426, 0.6393, 0.5085], ["O", 0.2929, 0.9053, 0.6887], ["O", 0.8854, 0.7812, 0.5934], ["O", 0.4242, 0.5331, 0.3983], ["O", 0.704, 0.6039, 0.6893], ["O", 0.9537, 0.3475, 0.7256], ["O", 0.693, 0.8343, 0.2389], ["Mg", 0.3852, 0.387, 0.8148], ["O", 0.4834, 0.3859, 0.7528], ["O", 0.2663, 0.6592, 0.4334], ["O", 0.2506, 0.4413, 0.7897], ["O", 0.406, 0.6192, 0.5109], ["Ga", 0.1541, 0.0932, 0.8133], ["O", 0.6286, 0.6726, 0.5679], ["O", 0.1952, 0.7794, 0.3138], ["O", 0.0557, 0.613, 0.5127], ["Mg", 0.6929, 0.4849, 0.3426], ["Ga", 0.475, 0.9737, 0.5534], ["Mg", 0.6285, 0.0019, 0.8755], ["Ga", 0.3177, 0.4323, 0.528], ["Mg", 0.8974, 0.5579, 0.4615], ["Mg", 0.7035, 0.9488, 0.4634], ["O", 0.2144, 0.2484, 0.2929], ["Mg", 0.4223, 0.9368, 0.7443], ["Mg", 0.2155, 0.4809, 0.6368], ["O", 0.5263, 0.458, 0.3055], ["O", 0.4019, 0.2195, 0.6598], ["O", 0.4025, 0.2725, 0.3839], ["Ga", 0.2668, 0.2615, 0.648], ["Mg", 0.9864, 0.3179, 0.4639], ["O", 0.4803, 0.1558, 0.4576], ["O", 0.7102, 0.7011, 0.3465], ["Mg", 0.8325, 0.4066, 0.6575], ["O", 0.4113, 0.0917, 0.5716], ["Mg", 0.7097, 0.6025, 0.6156], ["O", 0.1278, 0.0743, 0.6378], ["Mg", 0.2983, 0.3472, 0.4173], ["O", 0.4306, 0.7704, 0.7648], ["O", 0.1972, 0.1007, 0.7428], ["Ga", 0.9156, 0.7641, 0.8393], ["Mg", 0.7105, 0.1859, 0.7554], ["O", 0.5125, 0.1358, 0.7665], ["O", 0.1551, 0.4234, 0.5079], ["Ga", 0.0043, 0.9653, 0.4862], ["O", 0.2266, 0.62, 0.6839], ["Mg", 0.5329, 0.9035, 0.3557], ["Ga", 0.3667, 0.0988, 0.3986], ["O", 0.2034, 0.0305, 0.3461], ["Mg", 0.9163, 0.5208, 0.8186], ["O", 0.8694, 0.9724, 0.525], ["Ga", 0.2918, 0.616, 0.7951], ["O", 0.308, 0.3918, 0.5969], ["Mg", 0.6694, 0.1992, 0.437], ["Mg", 0.0811, 0.2873, 0.7617], ["Mg", 0.4103, 0.0989, 0.8295], ["Mg", 0.9425, 0.1411, 0.3821], ["O", 0.6187, 0.9989, 0.7131], ["Ga", 0.1616, 0.5136, 0.3928], ["Mg", 0.9138, 0.4118, 0.2572], ["O", 0.2943, 0.915, 0.8028], ["Ga", 0.7847, 0.7115, 0.413], ["Mg", 0.6534, 0.0188, 0.642], ["O", 0.0302, 0.1506, 0.8208], ["Mg", 0.5571, 0.3658, 0.4494], ["Mg", 0.8189, 0.8472, 0.2964], ["Ga", 0.6197, 0.8774, 0.7588], ["O", 0.3153, 0.1994, 0.8428], ["Mg", 0.5602, 0.239, 0.6205], ["O", 0.5491, 0.5498, 0.8372], ["O", 0.814, 0.1407, 0.4365], ["O", 0.7898, 0.3283, 0.8127], ["Mg", 0.8008, 0.1055, 0.5532], ["O", 0.1179, 0.3284, 0.4038], ["O", 0.0555, 0.9074, 0.8083], ["O", 0.6634, 0.1575, 0.5875], ["O", 0.9864, 0.2826, 0.2386], ["O", 0.0022, 0.8483, 0.7015], ["O", 0.7172, 0.0222, 0.806], ["O", 0.6195, 0.0006, 0.2917], ["O", 0.185, 0.5214, 0.3226], ["Ga", 0.3832, 0.2798, 0.3092], ["O", 0.3686, 0.7564, 0.2313], ["O", 0.8237, 0.0856, 0.8992], ["Ga", 0.7775, 0.7665, 0.528], ["O", 0.944, 0.1081, 0.7195], ["Mg", 0.6221, 0.5706, 0.7632], ["O", 0.5421, 0.1098, 0.8801], ["O", 0.7214, 0.3656, 0.4837], ["O", 0.9089, 0.0426, 0.3159], ["O", 0.6796, 0.2875, 0.3687], ["O", 0.9544, 0.7476, 0.3843], ["O", 0.7184, 0.5282, 0.4182], ["O", 0.8174, 0.8421, 0.8628], ["O", 0.4378, 0.0069, 0.3626], ["O", 0.858, 0.0822, 0.6215], ["O", 0.1061, 0.6028, 0.784], ["Ga", 0.2335, 0.6669, 0.2787], ["Mg", 0.1757, 0.9113, 0.7478], ["Ga", 0.8643, 0.6778, 0.7207], ["Ga", 0.6241, 0.7273, 0.8474], ["Mg", 0.3328, 0.1304, 0.5094], ["O", 0.6187, 0.9471, 0.5306], ["Ga", 0.8655, 0.3877, 0.3609], ["Ga", 0.0875, 0.9188, 0.3943], ["O", 0.9856, 0.8586, 0.2771], ["O", 0.6934, 0.7666, 0.4584], ["O", 0.5501, 0.811, 0.8805], ["O", 0.175, 0.8256, 0.6015], ["Ga", 0.7488, 0.3219, 0.547], ["Mg", 0.1785, 0.7561, 0.8425], ["O", 0.7271, 0.4274, 0.5969], ["O", 0.008, 0.0187, 0.4208], ["O", 0.9175, 0.2802, 0.3287], ["Mg", 0.0831, 0.0507, 0.2953], ["O", 0.9778, 0.4647, 0.4164], ["O", 0.2877, 0.6743, 0.8619], ["O", 0.68, 0.765, 0.7743], ["Mg", 0.0435, 0.4619, 0.5594], ["O", 0.3679, 0.3274, 0.4879], ["O", 0.0739, 0.5809, 0.2363], ["H", 0.6951, 0.7944, 0.2067], ["H", 0.6791, 0.2344, 0.2218], ["H", 0.0982, 0.611, 0.2015], ["H", 0.0192, 0.2779, 0.2052], ["H", 0.3848, 0.7277, 0.8729], ["H", 0.883, 0.1822, 0.8996], ["H", 0.5409, 0.1503, 0.9121], ["H", 0.7199, 0.2908, 0.8385]]}, "definitions": "The barrier for holes is the channel's valence edge less the insulator's, and that for electrons is the insulator's conduction edge less the channel's. By our own rule, the glass's valence edge passes over one filled level for every 20 anions, which in oxides usually puts it 0.2 to 0.7 eV under the highest, and with nitrogen can put it further. Its conduction edge passes over up to as many empty levels that are spread over fewer than ten atoms.", "run_times": ["r²SCAN and HSE06 on the channel in our DFT code, 2 runs (3 to 12 atoms): 24 to 45 s each on 16 vCPUs (AMD EPYC, Intel Xeon).", "melt, quench and vibrations of the glass with PET-MAD, 6 runs (132 atoms): 2,598 to 3,046 s each on 4 vCPUs (AMD EPYC).", "r²SCAN relaxation of the glass in our DFT code, 6 runs (132 atoms): 172 to 951 s each on 16 vCPUs (AMD EPYC, Intel Xeon).", "levels of the glass in our DFT code, once with HSE06 and twice with dielectric-dependent PBE0, 6 runs (132 atoms): 370 to 1,791 s each on 16 vCPUs (AMD EPYC, Intel Xeon).", "melt and quench of the film with PET-MAD, 16 runs (166 atoms): 1,949 to 3,165 s each on 4 vCPUs (AMD EPYC).", "relaxation of the sheet on the film with PET-MAD and D3, 16 runs (202 atoms): 520 to 749 s each on 4 vCPUs (AMD EPYC).", "r²SCAN+rVV10 relaxation of the stack in our DFT code, 16 runs (202 atoms): 81 to 193 s each on 16 vCPUs (AMD EPYC, Intel Xeon)."]}